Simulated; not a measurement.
{"formula": "Pb4O2SCl2", "space_group": "C2/m", "property": "refractive index and optical absorption", "method": {"name": "r²SCAN+rVV10 by independent particles, moved to HSE06's gap, without excitons, local fields, phonons or spin–orbit coupling", "program": "dft", "known_error": "In our tests on 54 crystals with direct gaps over 1.2 eV, it missed the refractive index measured below the gap by 3% on average, while Abbe numbers were about a quarter too high, and absorption near the edge was often only half the measured."}, "notes": ["Local fields would lower the index and the absorption most for light polarised perpendicular to its layers. In our tests on four layered semiconductors, that index less the one within the layers was 0.2 to 0.6 too high, so a large birefringence may be half the real one, and a small one many times too small or of the wrong sign. If p, d or f levels of Pb form a band edge, spin–orbit coupling mixes them, which can shrink the spread between polarisations.", "The onsets share the error of HSE06's gap. In our tests on ten halides of Tl or Pb, HSE06 without spin–orbit coupling missed the measured gap by 0.3 eV on average, either way.", "In our tests on five halides of Tl or Pb, HSE06's gap with the coupling was 0.4 to 1.0 eV narrower than the measured one.", "The remaining notes are on the crystal's structure and ground state.", "Without spin–orbit coupling, the gap in r²SCAN+rVV10 of a compound of Pb, Bi or Po can be far wider than the real one, as it is in PbTe and Bi₂Te₃.", "With spin–orbit coupling a gap in r²SCAN+rVV10 is usually too narrow, so it needn't be nearer the real one than the gap without."], "caution": "Some of these results are doubtful; see the notes after them.", "structure": {"cell": {"a": 15.657, "b": 3.953, "c": 7.383, "beta": 109.19}, "sites": [["Pb", "4i", 0.213, 0, 0.1721], ["Pb", "4i", 0.4628, 0, 0.2383], ["O", "4i", 0.3226, 0, 0.0239], ["S", "2a", 0, 0, 0], ["Cl", "4i", 0.1309, 0, 0.5739]], "relaxed_in": "r²SCAN+rVV10", "starting_structure": "a calculated one from the Alexandria database"}, "values": {"refractive_index_at_long_wavelengths": 2.47, "electronic_permittivity": 6.12, "refractive_index_at_589_nm": 2.67, "refractive_index_at_589_nm_by_polarisation": {"at 44° from a": 2.51, "along b": 2.7, "at 24° from c": 2.77}, "birefringence_at_long_wavelengths": 0.175, "birefringence_at_589_nm": 0.258, "abbe_number": null, "onset_of_direct_absorption_at_1_per_μm_eV": 2.49, "onset_above_band_gap_eV": 0.16, "onset_of_direct_absorption_at_10_per_μm_eV": 3.43, "direct_absorption_at_589_nm_per_μm": 0, "efficiency_of_an_ideal_solar_cell_0.5_μm_thick_by_direct_absorption_percent": 11.6}, "ground_state": {"method": "r²SCAN+rVV10", "program": "dft", "energy_above_hull_meV_per_atom": 7, "magnetic_order": "none"}, "notes_on_the_results": {"notes": ["Every transition is moved up by 0.35 eV, which makes the least direct gap 2.41 eV, as in HSE06. The band gap in HSE06 is 2.33 eV, and without phonons nothing is absorbed between the two.", "The transition across r²SCAN+rVV10's least direct gap, at Γ, is allowed: its Kane energy 2|p|²/m is 2.09 eV, as a mean over polarisations.", "Some polarisation reaches 1 per μm at 2.42 eV, and at 3.10 eV all of them do, a spread of 0.68 eV. The first polarisation lies along c and the last along b, 90° apart.", "Up to 9 eV, the mean ε₂, smoothed by 0.1 eV, has a peak of 11 at 4.9 eV.", "The mean index rises by 0.2054 from 656 to 486 nm, for an Abbe number of 8.1, which doesn't count, since the crystal absorbs at or near those wavelengths.", "Sunlight (AM1.5G) offers 8.5 mA/cm² above the band gap of 2.33 eV, of which a film 500 nm thick on a mirror, with no reflection at its front, absorbs 6.2 by direct transitions. With only the radiative loss of a perfect absorber with that gap, a film's efficiency would be 11.6%.", "Spin–orbit coupling, which is left out, narrows the least direct gap by 0.25 eV, and may move the onsets by as much."]}, "run_times": {"this_property": ["HSE06 single point with band energies (9 atoms, 48 k-points, bands at 3 k-points): 34 s on 16 vCPUs (Intel Xeon).", "r²SCAN+rVV10 single point with independent-particle optics (9 atoms, 80 k-points, 85 bands, k·p interpolation between the k-points): 19 s on 4 vCPUs (AMD EPYC).", "r²SCAN+rVV10 single point with independent-particle optics (9 atoms, 80 k-points, 1 k-point for the optics, 16 empty bands): 23 s on 4 vCPUs (Intel Xeon).", "Together these used 12 vCPU-minutes."]}}